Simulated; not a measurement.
{"formula": "LiCeZnAs2", "space_group": "P3m1", "property": "effective masses", "method": {"name": "r²SCAN without spin–orbit coupling or phonons, as the bare bands' conductivity masses, averaged over each edge's carriers at 300 K", "program": "The DFT code and BoltzTraP2 26.3.1", "known_error": "We have no test on magnets or on bands as narrow as its holes', whose masses depend strongly on the functional, and whose real carriers often hop as small polarons."}, "notes": ["A carrier's mass is the harmonic mean over directions.", "The distance to the next band is the least at one k-point, among the states within 0.1 eV of the edge.", "The masses are averaged over magnetic domains.", "The moments are held in their order, which a real crystal may have lost at 300 K. Another order, even of nearly the same energy, can halve or double a heavy mass.", "Values are capped at 50 mₑ. A heavier mass is only rough, and the interpolation's noise can make it far too light.", "The magnetic cell is 4 times as large as the crystal's primitive cell. That folds the bands, so the next band can be the same one, brought from another wavevector.", "The remaining notes are on the crystal's structure and ground state.", "r²SCAN leaves the 4f electron of trivalent Ce at the Fermi level, which can make an insulator a metal. A partly filled 4f shell has several states in r²SCAN, and a calculation can end in one that is up to 0.1 eV per atom above the lowest.", "In our tests on intermetallic compounds and pnictides of trivalent Ce, HSE06 narrowed the gap in over a third, and widened it in most others. So the gap in r²SCAN can be too wide as well as too narrow.", "r²SCAN can choose the wrong magnetic order, or give one to a crystal that really has none."], "caution": "Some of these results are doubtful; see the notes after them.", "structure": {"cell": {"a": 4.252, "c": 6.926}, "sites": [["Li", "1a", 0, 0, 0], ["Ce", "1b", "1/3", "2/3", 0.365], ["Zn", "1c", "2/3", "1/3", 0.7558], ["As", "1a", 0, 0, 0.6284], ["As", "1c", "2/3", "1/3", 0.117]], "relaxed_in": "r²SCAN", "starting_structure": "a calculated one, made by putting other elements into a structure from the Materials Project or the Crystallography Open Database and relaxing it with the learned potential PET-OMat"}, "values": {"electron_mass_mₑ": 0.67, "electron_masses_by_direction_mₑ": {"in the ab plane": 0.57, "along c": 1.0}, "electron_density_of_states_mass_mₑ": 1.6, "effective_density_of_conduction_states_at_300_K_per_cm3": 5.2e+19, "distance_to_the_next_conduction_band_of_its_spin_eV": 0.0, "hole_mass_mₑ": "over 50", "hole_masses_by_direction_mₑ": {"in the ab plane": 40, "along c": "over 50"}, "hole_density_of_states_mass_mₑ": 22, "effective_density_of_valence_states_at_300_K_per_cm3": 2.7e+21, "distance_to_the_next_valence_band_of_its_spin_eV": 0.0}, "ground_state": {"method": "r²SCAN", "program": "dft", "energy_above_hull_meV_per_atom": 16, "magnetic_order": "antiferromagnetic"}, "notes_on_the_results": {"notes": ["Two bands of one spin meet at the conduction bottom, to within 5 meV.", "Holes: 39.6 mₑ in the ab plane and 1300 along c, with a harmonic mean of 58. Their density-of-states mass, with all bands and valleys, is 22.5 mₑ. At the edge's own wavevector, the next band of its spin lies 0.07 eV lower. Among the states within 0.1 eV of the edge, that vertical distance falls to zero.", "The gap of these bands, 0.49 eV, is well under HSE06's, 1.11, so their edges may be other states than the real ones, or have other shapes.", "The conduction band may be cerium's 4f, which r²SCAN misplaces."]}, "run_times": {"this_property": ["r²SCAN single point with band energies, 7 runs (20 atoms, 144 k-points, spin-polarised): from 2.6 min (bands at 1 k-point) to 12 min (bands at 320 k-points) on 16 vCPUs (Intel Xeon), summing to 56 min.", "BoltzTraP2, band interpolation and Boltzmann transport (20 atoms, 12 bands, 745 irreducible k-points): 19 s on 4 vCPUs (AMD EPYC).", "Together these used 15 vCPU-hours."]}}